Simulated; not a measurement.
{"formula": "Ga3AlN4", "space_group": "P-43m", "property": "large polarons", "method": {"name": "r²SCAN, by Fröhlich's model and Feynman's solution of it, from the band masses, the Born charges and the vibrations at Γ", "program": "dft", "known_error": "In our tests on six simple semiconductors and halides, the electrons' coupling lay within 20% of the value that follows from measurements in five (listed by Devreese, arXiv:cond-mat/0004497) and was half of it in CuCl (whose measured phonon we took from memory), and holes, edges of d or f bands and compounds of Pb, Bi or Po weren't tested."}, "notes": ["Masses are in electron masses, at the polar phonons' energy from each band edge, and α is the Fröhlich coupling. The model leaves out short-range forces, which can trap a carrier whatever its α.", "The remaining notes are on the crystal's structure and ground state.", "The gap in r²SCAN is typically 20 to 30% too narrow, by our tests."], "structure": {"cell": {"a": 4.466}, "sites": [["Ga", "3c", 0, 0.5, 0.5], ["Al", "1a", 0, 0, 0], ["N", "4e", 0.2447, 0.2447, 0.2447]], "relaxed_in": "r²SCAN", "starting_structure": "a calculated one from the Open Quantum Materials Database"}, "values": {"electron_frohlich_coupling": 0.508, "electron_polaron_binding_meV": 48, "electron_polaron_mass_m_e": 0.25, "hole_frohlich_coupling": 1.2, "hole_polaron_binding_meV": 115, "hole_polaron_mass_m_e": 1.6, "mean_longitudinal_polar_phonon_meV": 95}, "ground_state": {"method": "r²SCAN", "program": "dft", "energy_above_hull_meV_per_atom": 12, "magnetic_order": "none"}, "notes_on_the_results": {"notes": ["ε∞ is 5.12 and ε₀ is 9.36, and 1/ε∞ − 1/ε₀, as a mean over directions, is 0.0886. The longitudinal polar modes that screen most lie at about 98 meV.", "Electrons, at Γ: the conductivity mass is 0.23, and α uses ⟨√m⟩² = 0.23. Summed over the polar modes, α is 0.51, and with a mean phonon of 95 meV the length √(ħ/2mω) is 13.3 Å. The polaron is bound by 48.4 meV, and its mass is 0.25.", "Holes, at Γ: the conductivity mass is 1.3, and α uses ⟨√m⟩² = 1.3, over 3 bands. Summed over the polar modes, α is 1.20, and with a mean phonon of 95 meV the length √(ħ/2mω) is 5.6 Å. That is only a few atomic spacings, so the model's values are rough. The polaron is bound by 115 meV, and its mass is 1.6. With the band's anisotropy, the coupling is taken to add to the polaron's mass as α = 1.35 would in a round band. By direction and band, the masses run from about 0.19 to 6.4 or more, so one mass stands for them only roughly.", "The remaining notes are on the crystal's structure and ground state.", "Another structure of this formula, one from the Materials Project in space group Pm, lies 8 meV per atom below the crystal."]}, "run_times": {"this_property": ["r²SCAN DFPT Γ-point phonons, permittivity and Born charges with their ground state (8 atoms, 256 k-points, further k-points of its own for the field's response): 11 s on 16 vCPUs (AMD EPYC).", "r²SCAN single point with band energies (8 atoms, 5×5×5 k-mesh, bands at 49 k-points): 9 s on 4 vCPUs (AMD EPYC).", "Together these used 3.5 vCPU-minutes."]}}